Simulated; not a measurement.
{"series": "the passivants of one O vacancy (at O122, a vacancy of O) in a stack of amorphous Al₂O₃ on amorphous InGaZnO₄, by the passivant", "what_changes": "the passivant", "about": "These values are gathered from the members' own records, and the series may have further members that aren't given here. A pair of members is compared in the methods that have both. The methods disagree on it if two put it in opposite orders, each by more than any stated margin, and it's otherwise too close to tell if one is within that margin. Signs are counted likewise. A percentage is null where the mean size is within the margin. Agreement between methods doesn't show that they're right.", "quantities": [{"quantity": "the binding energy against the free atoms or radicals, in eV, with the Fermi level at mid-gap in amorphous InGaZnO₄", "methods_and_checks": ["Plane-wave PAW DFT, with waves that fade out about a cutoff of 510 eV and end at 561, the one k-point (¼, ¼, ¼) and 0.01 eV of Gaussian smearing. The meta-GGA r²SCAN and the screened hybrid HSE06 each relaxed all the atoms, at a fixed lattice. The learned potential PET-MAD proposed the forms. Each defect is in its lowest held charge, and a group such as OH is whole unless a note says otherwise. A layer's band edges are calculated apart, in the same functional on a k-mesh, and lined up by the potential at its inner atoms. They are the bulk material's, and lack a thin layer's confinement, though a monolayer's are those of the lone sheet. A crystal's have r²SCAN's shift from spin–orbit coupling, which nothing else has, and a glass's lie in the tails of its bands. Against 10 measured activation energies of H₂'s reaction with dangling bonds and of the H's loss, with zero-point terms, HSE06 was 0.35 eV off on average (16% of their size). That missed our marks, but beat predicting no change between like cases. The others' mean misses were: HISS 0.36 eV (17%), r²SCAN 0.39 eV (18%). At the Si and Ge of a channel, its barriers counted from H₂ in the gas were on average 0.33 eV too low (21%), and its energies to free an H atom 0.48 eV too high (18%). Some of the measured barriers count from H₂ dissolved in the oxide, which could move that first error by 0.1 eV (6%) either way. Those are all in Si, SiGe, SiC or SiO₂, and no other material's, passivant's or step's energy was checked. r²SCAN's anharmonic X–H stretches were on average 2.6% from 12 measured ones, some of them on free surfaces. That failed our check, as it did no better between like cases than predicting no change. Against 10 measured levels of dangling bonds at Si and SiC under SiO₂, HSE06 was 0.58 eV off on average (28% of the gap). That failed our check, as it did no better between like cases than predicting no change. On Si its +1/0 levels were on average 0.31 eV too low (28%), and its 0/−1 levels 0.13 eV too high (12%). On SiC those of a C adatom over a second-layer C, which may not be the measured centre, were 2.01 eV too high (62%). Against 46 measured levels of main-group defects in bulk crystals, placed in the middle of such stacks' channels, HSE06 gave a value for 43, and was 0.13 eV off on average (7% of the gap). That missed our marks, but beat predicting no change between like cases. Against 24 measured levels of transition metals placed likewise, HSE06 was 0.18 eV off on average (13% of the gap). That passed our check. Against 9 measured levels in insulators, which are less surely assigned, HSE06 gave a value for 7, and was 0.54 eV off on average (8% of the insulator's calculated gap), mostly too low. That missed our marks, but beat predicting no change between like cases. Against 36 measured valence offsets at insulators, HSE06 was 0.73 eV off on average (36% of their size), mostly too low. That missed our marks, but beat predicting no change between like cases. HSE06's isotropic hyperfine couplings were a median of 22% from 9 measured ones. That missed our marks, but beat predicting no change between like cases. For amorphous Al₂O₃ on amorphous InGaZnO₄, the HSE06 barrier for holes from amorphous InGaZnO₄ into amorphous Al₂O₃, as a mean over its interfaces, is 1.21 eV (127%) under one laboratory's measurement, and has the opposite sign, so which side's band edge is the higher is probably wrong here."], "members": [{"member": "2 F", "note": "At mid-gap HSE06 has the charge +2 when bare, and 0 with the passivant. Bare: In charge +2 the atoms ended in different forms in HSE06 and r²SCAN, so part of their difference is one of structure. ", "HSE06": 7.05, "HISS": 7.11, "r²SCAN": 8.39}, {"member": "2 H", "note": "At mid-gap HSE06 has the charge +2 when bare, and +4 with the passivant. In HSE06's charge +4 the passivant has left the vacancy's neighbours, and bonds only to O199. That charge's energies and levels are those of the open vacancy with the passivant beside it. Bare: In charge +2 the atoms ended in different forms in HSE06 and r²SCAN, so part of their difference is one of structure. With the passivant: In HSE06's charge +4 the stack has rebonded well beyond the defect, and an atom over 5 Å away has moved by over 1 Å. Its energy and levels include that rearrangement. With the passivant: In HSE06 the far atoms' potential fits the model of charge +4 poorly, so its correction is less sure.", "HSE06": 7.71, "HISS": 7.88, "r²SCAN": 6.94}, {"member": "Cl", "note": "At mid-gap HSE06 has the charge +2 when bare, and +1 with the passivant. Bare: In charge +2 the atoms ended in different forms in HSE06 and r²SCAN, so part of their difference is one of structure. ", "HSE06": 1.88, "HISS": 1.81, "r²SCAN": 2.58}, {"member": "F", "note": "At mid-gap HSE06 has the charge +2 when bare, and +1 with the passivant. Bare: In charge +2 the atoms ended in different forms in HSE06 and r²SCAN, so part of their difference is one of structure. ", "HSE06": 4.66, "HISS": 4.65, "r²SCAN": 5.34}, {"member": "H", "note": "At mid-gap HSE06 has the charge +2 when bare, and +3 with the passivant. In HSE06's charge +3 the passivant has left the vacancy's neighbours, and bonds only to O199. The vacancy has itself moved or spread, so that charge's energies and levels include a rearrangement. In HSE06's charge +2 the passivant has left the vacancy's neighbours, and bonds only to O199. That charge's energies and levels are those of the open vacancy with the passivant beside it. This site's other passivants may count from the higher form, so their energies needn't compare with these. Bare: In HSE06's charge +2 the form given has rebonded, so that the defect left the site at which it was made, or spread into the glass. A level to a charge that stayed includes that rearrangement, which needn't be undone when the carrier returns. With the passivant: In HSE06 these atoms have left their sites in the clean stack, by up to 2.0 Å: in charge +3, O225. The energies and levels of such a charge include that rearrangement.", "HSE06": 4.25, "HISS": 4.4, "r²SCAN": 3.89}, {"member": "H and F", "note": "At mid-gap HSE06 has the charge +2 when bare, and +2 with the passivant. Bare: In charge +2 the atoms ended in different forms in HSE06 and r²SCAN, so part of their difference is one of structure. ", "HSE06": 8.12, "HISS": 8.18, "r²SCAN": 8.49}, {"member": "N", "note": "At mid-gap HSE06 has the charge +2 when bare, and +5 with the passivant. In HSE06's charge +5 and +4 the passivated vacancy has moved or spread, by the test that the bare one has. Such a charge's energies and levels include that rearrangement. Bare: In charge +2 the atoms ended in different forms in HSE06 and r²SCAN, so part of their difference is one of structure. With the passivant: In HSE06 these atoms have left their sites in the clean stack, by up to 1.9 Å: in charge +5 and +4, O219; in charge +3 and +1, O225; in charge +2, Al157 and O225; in charge 0 and −1, Al157. The energies and levels of such a charge include that rearrangement. With the passivant: In charge +1 the atoms ended in different forms in HSE06 and r²SCAN, so part of their difference is one of structure. ", "r²SCAN": 2.6}, {"member": "NH", "note": "At mid-gap HSE06 has the charge +2 when bare, and +5 with the passivant. In HSE06's charge +6 the group has come apart, as H272 has left it. In HSE06's charge +5 the group has come apart, as H272 has left it. In HSE06's charge +4 the group has come apart, as H272 has left it. In HSE06's charge +6, +5 and +4 the passivated vacancy has moved or spread, by the test that the bare one has. Such a charge's energies and levels include that rearrangement. Bare: In charge +2 the atoms ended in different forms in HSE06 and r²SCAN, so part of their difference is one of structure. With the passivant: In HSE06 these atoms have left their sites in the clean stack, by up to 2.0 Å: in charge +6, +5 and +4, O219; in charge +3 and +2, O225. The energies and levels of such a charge include that rearrangement. With the passivant: In charge +1 the atoms ended in different forms in HSE06 and r²SCAN, so part of their difference is one of structure. With the passivant: In HSE06 the far atoms' potential fits the model of charge +6, +5 and +4 poorly, so its correction is less sure. ", "HSE06": 3.24, "HISS": 3.35, "r²SCAN": 2.86}, {"member": "S", "note": "At mid-gap HSE06 has the charge +2 when bare, and +2 with the passivant. Bare: In charge +2 the atoms ended in different forms in HSE06 and r²SCAN, so part of their difference is one of structure. With the passivant: In HSE06 these atoms have left their sites in the clean stack, by up to 1.7 Å: in charge +6, O219 and O262. The energies and levels of such a charge include that rearrangement. With the passivant: In charge 0 the atoms ended in different forms in HSE06 and r²SCAN, so part of their difference is one of structure. With the passivant: In HSE06 the far atoms' potential fits the model of charge +6 poorly, so its correction is less sure.", "HSE06": 2.46, "HISS": 2.78, "r²SCAN": 2.62}]}, {"quantity": "the energy that passivation takes up, in eV, with atoms exchanged with their elements and the Fermi level at mid-gap in amorphous InGaZnO₄"}, {"quantity": "the level +4/+2 with the passivant, in eV over the valence edge of amorphous InGaZnO₄", "methods_and_checks": ["Plane-wave PAW DFT, with waves that fade out about a cutoff of 510 eV and end at 561, the one k-point (¼, ¼, ¼) and 0.01 eV of Gaussian smearing. The meta-GGA r²SCAN and the screened hybrid HSE06 each relaxed all the atoms, at a fixed lattice. The learned potential PET-MAD proposed the forms. Each defect is in its lowest held charge, and a group such as OH is whole unless a note says otherwise. A layer's band edges are calculated apart, in the same functional on a k-mesh, and lined up by the potential at its inner atoms. They are the bulk material's, and lack a thin layer's confinement, though a monolayer's are those of the lone sheet. A crystal's have r²SCAN's shift from spin–orbit coupling, which nothing else has, and a glass's lie in the tails of its bands. Against 10 measured activation energies of H₂'s reaction with dangling bonds and of the H's loss, with zero-point terms, HSE06 was 0.35 eV off on average (16% of their size). That missed our marks, but beat predicting no change between like cases. The others' mean misses were: HISS 0.36 eV (17%), r²SCAN 0.39 eV (18%). At the Si and Ge of a channel, its barriers counted from H₂ in the gas were on average 0.33 eV too low (21%), and its energies to free an H atom 0.48 eV too high (18%). Some of the measured barriers count from H₂ dissolved in the oxide, which could move that first error by 0.1 eV (6%) either way. Those are all in Si, SiGe, SiC or SiO₂, and no other material's, passivant's or step's energy was checked. r²SCAN's anharmonic X–H stretches were on average 2.6% from 12 measured ones, some of them on free surfaces. That failed our check, as it did no better between like cases than predicting no change. Against 10 measured levels of dangling bonds at Si and SiC under SiO₂, HSE06 was 0.58 eV off on average (28% of the gap). That failed our check, as it did no better between like cases than predicting no change. On Si its +1/0 levels were on average 0.31 eV too low (28%), and its 0/−1 levels 0.13 eV too high (12%). On SiC those of a C adatom over a second-layer C, which may not be the measured centre, were 2.01 eV too high (62%). Against 46 measured levels of main-group defects in bulk crystals, placed in the middle of such stacks' channels, HSE06 gave a value for 43, and was 0.13 eV off on average (7% of the gap). That missed our marks, but beat predicting no change between like cases. Against 24 measured levels of transition metals placed likewise, HSE06 was 0.18 eV off on average (13% of the gap). That passed our check. Against 9 measured levels in insulators, which are less surely assigned, HSE06 gave a value for 7, and was 0.54 eV off on average (8% of the insulator's calculated gap), mostly too low. That missed our marks, but beat predicting no change between like cases. Against 36 measured valence offsets at insulators, HSE06 was 0.73 eV off on average (36% of their size), mostly too low. That missed our marks, but beat predicting no change between like cases. HSE06's isotropic hyperfine couplings were a median of 22% from 9 measured ones. That missed our marks, but beat predicting no change between like cases. For amorphous Al₂O₃ on amorphous InGaZnO₄, the HSE06 barrier for holes from amorphous InGaZnO₄ into amorphous Al₂O₃, as a mean over its interfaces, is 1.21 eV (127%) under one laboratory's measurement, and has the opposite sign, so which side's band edge is the higher is probably wrong here."], "members": [{"member": "2 H", "note": "In HSE06's charge +4 the passivant has left the vacancy's neighbours, and bonds only to O199. That charge's energies and levels are those of the open vacancy with the passivant beside it. Bare: In charge +2 the atoms ended in different forms in HSE06 and r²SCAN, so part of their difference is one of structure. With the passivant: In HSE06's charge +4 the stack has rebonded well beyond the defect, and an atom over 5 Å away has moved by over 1 Å. Its energy and levels include that rearrangement. With the passivant: In HSE06 the far atoms' potential fits the model of charge +4 poorly, so its correction is less sure.", "HISS": 2.96, "r²SCAN": 1.41}, {"member": "N", "note": "In HSE06's charge +5 and +4 the passivated vacancy has moved or spread, by the test that the bare one has. Such a charge's energies and levels include that rearrangement. Bare: In charge +2 the atoms ended in different forms in HSE06 and r²SCAN, so part of their difference is one of structure. With the passivant: In HSE06 these atoms have left their sites in the clean stack, by up to 1.9 Å: in charge +5 and +4, O219; in charge +3 and +1, O225; in charge +2, Al157 and O225; in charge 0 and −1, Al157. The energies and levels of such a charge include that rearrangement. With the passivant: In charge +1 the atoms ended in different forms in HSE06 and r²SCAN, so part of their difference is one of structure. ", "HSE06": 1.69, "HISS": 2.2, "TASK": 0.66, "r²SCAN": 0.71}]}, {"quantity": "the level +4/+3 with the passivant, in eV over the valence edge of amorphous InGaZnO₄", "methods_and_checks": ["Plane-wave PAW DFT, with waves that fade out about a cutoff of 510 eV and end at 561, the one k-point (¼, ¼, ¼) and 0.01 eV of Gaussian smearing. The meta-GGA r²SCAN and the screened hybrid HSE06 each relaxed all the atoms, at a fixed lattice. The learned potential PET-MAD proposed the forms. Each defect is in its lowest held charge, and a group such as OH is whole unless a note says otherwise. A layer's band edges are calculated apart, in the same functional on a k-mesh, and lined up by the potential at its inner atoms. They are the bulk material's, and lack a thin layer's confinement, though a monolayer's are those of the lone sheet. A crystal's have r²SCAN's shift from spin–orbit coupling, which nothing else has, and a glass's lie in the tails of its bands. Against 10 measured activation energies of H₂'s reaction with dangling bonds and of the H's loss, with zero-point terms, HSE06 was 0.35 eV off on average (16% of their size). That missed our marks, but beat predicting no change between like cases. The others' mean misses were: HISS 0.36 eV (17%), r²SCAN 0.39 eV (18%). At the Si and Ge of a channel, its barriers counted from H₂ in the gas were on average 0.33 eV too low (21%), and its energies to free an H atom 0.48 eV too high (18%). Some of the measured barriers count from H₂ dissolved in the oxide, which could move that first error by 0.1 eV (6%) either way. Those are all in Si, SiGe, SiC or SiO₂, and no other material's, passivant's or step's energy was checked. r²SCAN's anharmonic X–H stretches were on average 2.6% from 12 measured ones, some of them on free surfaces. That failed our check, as it did no better between like cases than predicting no change. Against 10 measured levels of dangling bonds at Si and SiC under SiO₂, HSE06 was 0.58 eV off on average (28% of the gap). That failed our check, as it did no better between like cases than predicting no change. On Si its +1/0 levels were on average 0.31 eV too low (28%), and its 0/−1 levels 0.13 eV too high (12%). On SiC those of a C adatom over a second-layer C, which may not be the measured centre, were 2.01 eV too high (62%). Against 46 measured levels of main-group defects in bulk crystals, placed in the middle of such stacks' channels, HSE06 gave a value for 43, and was 0.13 eV off on average (7% of the gap). That missed our marks, but beat predicting no change between like cases. Against 24 measured levels of transition metals placed likewise, HSE06 was 0.18 eV off on average (13% of the gap). That passed our check. Against 9 measured levels in insulators, which are less surely assigned, HSE06 gave a value for 7, and was 0.54 eV off on average (8% of the insulator's calculated gap), mostly too low. That missed our marks, but beat predicting no change between like cases. Against 36 measured valence offsets at insulators, HSE06 was 0.73 eV off on average (36% of their size), mostly too low. That missed our marks, but beat predicting no change between like cases. HSE06's isotropic hyperfine couplings were a median of 22% from 9 measured ones. That missed our marks, but beat predicting no change between like cases. For amorphous Al₂O₃ on amorphous InGaZnO₄, the HSE06 barrier for holes from amorphous InGaZnO₄ into amorphous Al₂O₃, as a mean over its interfaces, is 1.21 eV (127%) under one laboratory's measurement, and has the opposite sign, so which side's band edge is the higher is probably wrong here."], "members": [{"member": "2 N in place of 2 O beside it", "note": "Bare: In charge +2 the atoms ended in different forms in HSE06 and r²SCAN, so part of their difference is one of structure. With the passivant: In HSE06 these atoms have left their sites in the clean stack, by up to 2.0 Å: in charge +4, +3, +2 and +1, N271 and Ga14; in charge 0, Ga14. The energies and levels of such a charge include that rearrangement. ", "HSE06": 0.32, "HISS": 0.81, "TASK": -0.25}, {"member": "N", "note": "In HSE06 these two charges are never the lowest together. In HSE06's charge +5 and +4 the passivated vacancy has moved or spread, by the test that the bare one has. Such a charge's energies and levels include that rearrangement. Bare: In charge +2 the atoms ended in different forms in HSE06 and r²SCAN, so part of their difference is one of structure. With the passivant: In HSE06 these atoms have left their sites in the clean stack, by up to 1.9 Å: in charge +5 and +4, O219; in charge +3 and +1, O225; in charge +2, Al157 and O225; in charge 0 and −1, Al157. The energies and levels of such a charge include that rearrangement. With the passivant: In charge +1 the atoms ended in different forms in HSE06 and r²SCAN, so part of their difference is one of structure. ", "HSE06": 1.85, "HISS": 2.34, "TASK": 0.26, "r²SCAN": 0.8}, {"member": "NH", "note": "In HSE06 these two charges are never the lowest together. In HSE06's charge +6 the group has come apart, as H272 has left it. In HSE06's charge +5 the group has come apart, as H272 has left it. In HSE06's charge +4 the group has come apart, as H272 has left it. In HSE06's charge +6, +5 and +4 the passivated vacancy has moved or spread, by the test that the bare one has. Such a charge's energies and levels include that rearrangement. Bare: In charge +2 the atoms ended in different forms in HSE06 and r²SCAN, so part of their difference is one of structure. With the passivant: In HSE06 these atoms have left their sites in the clean stack, by up to 2.0 Å: in charge +6, +5 and +4, O219; in charge +3 and +2, O225. The energies and levels of such a charge include that rearrangement. With the passivant: In charge +1 the atoms ended in different forms in HSE06 and r²SCAN, so part of their difference is one of structure. With the passivant: In HSE06 the far atoms' potential fits the model of charge +6, +5 and +4 poorly, so its correction is less sure. ", "HSE06": 1.21, "HISS": 1.67}]}, {"quantity": "the level +3/+2 with the passivant, in eV over the valence edge of amorphous InGaZnO₄", "methods_and_checks": ["Plane-wave PAW DFT, with waves that fade out about a cutoff of 510 eV and end at 561, the one k-point (¼, ¼, ¼) and 0.01 eV of Gaussian smearing. The meta-GGA r²SCAN and the screened hybrid HSE06 each relaxed all the atoms, at a fixed lattice. The learned potential PET-MAD proposed the forms. Each defect is in its lowest held charge, and a group such as OH is whole unless a note says otherwise. A layer's band edges are calculated apart, in the same functional on a k-mesh, and lined up by the potential at its inner atoms. They are the bulk material's, and lack a thin layer's confinement, though a monolayer's are those of the lone sheet. A crystal's have r²SCAN's shift from spin–orbit coupling, which nothing else has, and a glass's lie in the tails of its bands. Against 10 measured activation energies of H₂'s reaction with dangling bonds and of the H's loss, with zero-point terms, HSE06 was 0.35 eV off on average (16% of their size). That missed our marks, but beat predicting no change between like cases. The others' mean misses were: HISS 0.36 eV (17%), r²SCAN 0.39 eV (18%). At the Si and Ge of a channel, its barriers counted from H₂ in the gas were on average 0.33 eV too low (21%), and its energies to free an H atom 0.48 eV too high (18%). Some of the measured barriers count from H₂ dissolved in the oxide, which could move that first error by 0.1 eV (6%) either way. Those are all in Si, SiGe, SiC or SiO₂, and no other material's, passivant's or step's energy was checked. r²SCAN's anharmonic X–H stretches were on average 2.6% from 12 measured ones, some of them on free surfaces. That failed our check, as it did no better between like cases than predicting no change. Against 10 measured levels of dangling bonds at Si and SiC under SiO₂, HSE06 was 0.58 eV off on average (28% of the gap). That failed our check, as it did no better between like cases than predicting no change. On Si its +1/0 levels were on average 0.31 eV too low (28%), and its 0/−1 levels 0.13 eV too high (12%). On SiC those of a C adatom over a second-layer C, which may not be the measured centre, were 2.01 eV too high (62%). Against 46 measured levels of main-group defects in bulk crystals, placed in the middle of such stacks' channels, HSE06 gave a value for 43, and was 0.13 eV off on average (7% of the gap). That missed our marks, but beat predicting no change between like cases. Against 24 measured levels of transition metals placed likewise, HSE06 was 0.18 eV off on average (13% of the gap). That passed our check. Against 9 measured levels in insulators, which are less surely assigned, HSE06 gave a value for 7, and was 0.54 eV off on average (8% of the insulator's calculated gap), mostly too low. That missed our marks, but beat predicting no change between like cases. Against 36 measured valence offsets at insulators, HSE06 was 0.73 eV off on average (36% of their size), mostly too low. That missed our marks, but beat predicting no change between like cases. HSE06's isotropic hyperfine couplings were a median of 22% from 9 measured ones. That missed our marks, but beat predicting no change between like cases. For amorphous Al₂O₃ on amorphous InGaZnO₄, the HSE06 barrier for holes from amorphous InGaZnO₄ into amorphous Al₂O₃, as a mean over its interfaces, is 1.21 eV (127%) under one laboratory's measurement, and has the opposite sign, so which side's band edge is the higher is probably wrong here."], "members": [{"member": "2 N in place of 2 O beside it", "note": "In HSE06 these two charges are never the lowest together. Bare: In charge +2 the atoms ended in different forms in HSE06 and r²SCAN, so part of their difference is one of structure. With the passivant: In HSE06 these atoms have left their sites in the clean stack, by up to 2.0 Å: in charge +4, +3, +2 and +1, N271 and Ga14; in charge 0, Ga14. The energies and levels of such a charge include that rearrangement. ", "HSE06": 1.69, "HISS": 2.23, "TASK": 0.75, "r²SCAN": 0.81}, {"member": "H", "note": "In HSE06 these two charges are never the lowest together. In HSE06's charge +3 the passivant has left the vacancy's neighbours, and bonds only to O199. The vacancy has itself moved or spread, so that charge's energies and levels include a rearrangement. In HSE06's charge +2 the passivant has left the vacancy's neighbours, and bonds only to O199. That charge's energies and levels are those of the open vacancy with the passivant beside it. This site's other passivants may count from the higher form, so their energies needn't compare with these. Bare: In HSE06's charge +2 the form given has rebonded, so that the defect left the site at which it was made, or spread into the glass. A level to a charge that stayed includes that rearrangement, which needn't be undone when the carrier returns. With the passivant: In HSE06 these atoms have left their sites in the clean stack, by up to 2.0 Å: in charge +3, O225. The energies and levels of such a charge include that rearrangement.", "HSE06": 4.61, "HISS": 5.28, "TASK": 4.13, "r²SCAN": 3.72}, {"member": "N", "note": "In HSE06 these two charges are never the lowest together. In HSE06's charge +5 and +4 the passivated vacancy has moved or spread, by the test that the bare one has. Such a charge's energies and levels include that rearrangement. Bare: In charge +2 the atoms ended in different forms in HSE06 and r²SCAN, so part of their difference is one of structure. With the passivant: In HSE06 these atoms have left their sites in the clean stack, by up to 1.9 Å: in charge +5 and +4, O219; in charge +3 and +1, O225; in charge +2, Al157 and O225; in charge 0 and −1, Al157. The energies and levels of such a charge include that rearrangement. With the passivant: In charge +1 the atoms ended in different forms in HSE06 and r²SCAN, so part of their difference is one of structure. ", "HSE06": 1.53, "HISS": 2.06, "r²SCAN": 0.61}, {"member": "NH", "note": "In HSE06 these two charges are never the lowest together. In HSE06's charge +6 the group has come apart, as H272 has left it. In HSE06's charge +5 the group has come apart, as H272 has left it. In HSE06's charge +4 the group has come apart, as H272 has left it. In HSE06's charge +6, +5 and +4 the passivated vacancy has moved or spread, by the test that the bare one has. Such a charge's energies and levels include that rearrangement. Bare: In charge +2 the atoms ended in different forms in HSE06 and r²SCAN, so part of their difference is one of structure. With the passivant: In HSE06 these atoms have left their sites in the clean stack, by up to 2.0 Å: in charge +6, +5 and +4, O219; in charge +3 and +2, O225. The energies and levels of such a charge include that rearrangement. With the passivant: In charge +1 the atoms ended in different forms in HSE06 and r²SCAN, so part of their difference is one of structure. With the passivant: In HSE06 the far atoms' potential fits the model of charge +6, +5 and +4 poorly, so its correction is less sure. ", "HSE06": 1.17, "HISS": 1.71, "TASK": 0.2}]}, {"quantity": "the level +3/+1 with the passivant, in eV over the valence edge of amorphous InGaZnO₄", "methods_and_checks": ["Plane-wave PAW DFT, with waves that fade out about a cutoff of 510 eV and end at 561, the one k-point (¼, ¼, ¼) and 0.01 eV of Gaussian smearing. The meta-GGA r²SCAN and the screened hybrid HSE06 each relaxed all the atoms, at a fixed lattice. The learned potential PET-MAD proposed the forms. Each defect is in its lowest held charge, and a group such as OH is whole unless a note says otherwise. A layer's band edges are calculated apart, in the same functional on a k-mesh, and lined up by the potential at its inner atoms. They are the bulk material's, and lack a thin layer's confinement, though a monolayer's are those of the lone sheet. A crystal's have r²SCAN's shift from spin–orbit coupling, which nothing else has, and a glass's lie in the tails of its bands. Against 10 measured activation energies of H₂'s reaction with dangling bonds and of the H's loss, with zero-point terms, HSE06 was 0.35 eV off on average (16% of their size). That missed our marks, but beat predicting no change between like cases. The others' mean misses were: HISS 0.36 eV (17%), r²SCAN 0.39 eV (18%). At the Si and Ge of a channel, its barriers counted from H₂ in the gas were on average 0.33 eV too low (21%), and its energies to free an H atom 0.48 eV too high (18%). Some of the measured barriers count from H₂ dissolved in the oxide, which could move that first error by 0.1 eV (6%) either way. Those are all in Si, SiGe, SiC or SiO₂, and no other material's, passivant's or step's energy was checked. r²SCAN's anharmonic X–H stretches were on average 2.6% from 12 measured ones, some of them on free surfaces. That failed our check, as it did no better between like cases than predicting no change. Against 10 measured levels of dangling bonds at Si and SiC under SiO₂, HSE06 was 0.58 eV off on average (28% of the gap). That failed our check, as it did no better between like cases than predicting no change. On Si its +1/0 levels were on average 0.31 eV too low (28%), and its 0/−1 levels 0.13 eV too high (12%). On SiC those of a C adatom over a second-layer C, which may not be the measured centre, were 2.01 eV too high (62%). Against 46 measured levels of main-group defects in bulk crystals, placed in the middle of such stacks' channels, HSE06 gave a value for 43, and was 0.13 eV off on average (7% of the gap). That missed our marks, but beat predicting no change between like cases. Against 24 measured levels of transition metals placed likewise, HSE06 was 0.18 eV off on average (13% of the gap). That passed our check. Against 9 measured levels in insulators, which are less surely assigned, HSE06 gave a value for 7, and was 0.54 eV off on average (8% of the insulator's calculated gap), mostly too low. That missed our marks, but beat predicting no change between like cases. Against 36 measured valence offsets at insulators, HSE06 was 0.73 eV off on average (36% of their size), mostly too low. That missed our marks, but beat predicting no change between like cases. HSE06's isotropic hyperfine couplings were a median of 22% from 9 measured ones. That missed our marks, but beat predicting no change between like cases. For amorphous Al₂O₃ on amorphous InGaZnO₄, the HSE06 barrier for holes from amorphous InGaZnO₄ into amorphous Al₂O₃, as a mean over its interfaces, is 1.21 eV (127%) under one laboratory's measurement, and has the opposite sign, so which side's band edge is the higher is probably wrong here."], "members": [{"member": "2 N in place of 2 O beside it", "note": "Bare: In charge +2 the atoms ended in different forms in HSE06 and r²SCAN, so part of their difference is one of structure. With the passivant: In HSE06 these atoms have left their sites in the clean stack, by up to 2.0 Å: in charge +4, +3, +2 and +1, N271 and Ga14; in charge 0, Ga14. The energies and levels of such a charge include that rearrangement. ", "HSE06": 1.69, "HISS": 2.14, "TASK": 0.63, "r²SCAN": 0.72}, {"member": "H", "note": "In HSE06's charge +3 the passivant has left the vacancy's neighbours, and bonds only to O199. The vacancy has itself moved or spread, so that charge's energies and levels include a rearrangement. In HSE06's charge +2 the passivant has left the vacancy's neighbours, and bonds only to O199. That charge's energies and levels are those of the open vacancy with the passivant beside it. This site's other passivants may count from the higher form, so their energies needn't compare with these. Bare: In HSE06's charge +2 the form given has rebonded, so that the defect left the site at which it was made, or spread into the glass. A level to a charge that stayed includes that rearrangement, which needn't be undone when the carrier returns. With the passivant: In HSE06 these atoms have left their sites in the clean stack, by up to 2.0 Å: in charge +3, O225. The energies and levels of such a charge include that rearrangement.", "HSE06": 3.24, "HISS": 3.82, "TASK": 2.23}]}, {"quantity": "the level +2/+1 with the passivant, in eV over the valence edge of amorphous InGaZnO₄", "methods_and_checks": ["Plane-wave PAW DFT, with waves that fade out about a cutoff of 510 eV and end at 561, the one k-point (¼, ¼, ¼) and 0.01 eV of Gaussian smearing. The meta-GGA r²SCAN and the screened hybrid HSE06 each relaxed all the atoms, at a fixed lattice. The learned potential PET-MAD proposed the forms. Each defect is in its lowest held charge, and a group such as OH is whole unless a note says otherwise. A layer's band edges are calculated apart, in the same functional on a k-mesh, and lined up by the potential at its inner atoms. They are the bulk material's, and lack a thin layer's confinement, though a monolayer's are those of the lone sheet. A crystal's have r²SCAN's shift from spin–orbit coupling, which nothing else has, and a glass's lie in the tails of its bands. Against 10 measured activation energies of H₂'s reaction with dangling bonds and of the H's loss, with zero-point terms, HSE06 was 0.35 eV off on average (16% of their size). That missed our marks, but beat predicting no change between like cases. The others' mean misses were: HISS 0.36 eV (17%), r²SCAN 0.39 eV (18%). At the Si and Ge of a channel, its barriers counted from H₂ in the gas were on average 0.33 eV too low (21%), and its energies to free an H atom 0.48 eV too high (18%). Some of the measured barriers count from H₂ dissolved in the oxide, which could move that first error by 0.1 eV (6%) either way. Those are all in Si, SiGe, SiC or SiO₂, and no other material's, passivant's or step's energy was checked. r²SCAN's anharmonic X–H stretches were on average 2.6% from 12 measured ones, some of them on free surfaces. That failed our check, as it did no better between like cases than predicting no change. Against 10 measured levels of dangling bonds at Si and SiC under SiO₂, HSE06 was 0.58 eV off on average (28% of the gap). That failed our check, as it did no better between like cases than predicting no change. On Si its +1/0 levels were on average 0.31 eV too low (28%), and its 0/−1 levels 0.13 eV too high (12%). On SiC those of a C adatom over a second-layer C, which may not be the measured centre, were 2.01 eV too high (62%). Against 46 measured levels of main-group defects in bulk crystals, placed in the middle of such stacks' channels, HSE06 gave a value for 43, and was 0.13 eV off on average (7% of the gap). That missed our marks, but beat predicting no change between like cases. Against 24 measured levels of transition metals placed likewise, HSE06 was 0.18 eV off on average (13% of the gap). That passed our check. Against 9 measured levels in insulators, which are less surely assigned, HSE06 gave a value for 7, and was 0.54 eV off on average (8% of the insulator's calculated gap), mostly too low. That missed our marks, but beat predicting no change between like cases. Against 36 measured valence offsets at insulators, HSE06 was 0.73 eV off on average (36% of their size), mostly too low. That missed our marks, but beat predicting no change between like cases. HSE06's isotropic hyperfine couplings were a median of 22% from 9 measured ones. That missed our marks, but beat predicting no change between like cases. For amorphous Al₂O₃ on amorphous InGaZnO₄, the HSE06 barrier for holes from amorphous InGaZnO₄ into amorphous Al₂O₃, as a mean over its interfaces, is 1.21 eV (127%) under one laboratory's measurement, and has the opposite sign, so which side's band edge is the higher is probably wrong here."], "members": [{"member": "2 N in place of 2 O beside it", "note": "In HSE06 these two charges are never the lowest together. Bare: In charge +2 the atoms ended in different forms in HSE06 and r²SCAN, so part of their difference is one of structure. With the passivant: In HSE06 these atoms have left their sites in the clean stack, by up to 2.0 Å: in charge +4, +3, +2 and +1, N271 and Ga14; in charge 0, Ga14. The energies and levels of such a charge include that rearrangement. ", "HSE06": 1.68, "HISS": 2.05, "TASK": 0.51, "r²SCAN": 0.63}, {"member": "H", "note": "In HSE06 these two charges are never the lowest together. In HSE06's charge +3 the passivant has left the vacancy's neighbours, and bonds only to O199. The vacancy has itself moved or spread, so that charge's energies and levels include a rearrangement. In HSE06's charge +2 the passivant has left the vacancy's neighbours, and bonds only to O199. That charge's energies and levels are those of the open vacancy with the passivant beside it. This site's other passivants may count from the higher form, so their energies needn't compare with these. Bare: In HSE06's charge +2 the form given has rebonded, so that the defect left the site at which it was made, or spread into the glass. A level to a charge that stayed includes that rearrangement, which needn't be undone when the carrier returns. With the passivant: In HSE06 these atoms have left their sites in the clean stack, by up to 2.0 Å: in charge +3, O225. The energies and levels of such a charge include that rearrangement.", "HSE06": 1.87, "HISS": 2.37, "TASK": 0.32, "r²SCAN": 0.82}, {"member": "N", "note": "In HSE06 these two charges are never the lowest together. In HSE06's charge +5 and +4 the passivated vacancy has moved or spread, by the test that the bare one has. Such a charge's energies and levels include that rearrangement. Bare: In charge +2 the atoms ended in different forms in HSE06 and r²SCAN, so part of their difference is one of structure. With the passivant: In HSE06 these atoms have left their sites in the clean stack, by up to 1.9 Å: in charge +5 and +4, O219; in charge +3 and +1, O225; in charge +2, Al157 and O225; in charge 0 and −1, Al157. The energies and levels of such a charge include that rearrangement. With the passivant: In charge +1 the atoms ended in different forms in HSE06 and r²SCAN, so part of their difference is one of structure. ", "HSE06": 1.99, "HISS": 2.55, "TASK": 1.18, "r²SCAN": 1.16}, {"member": "NH", "note": "In HSE06 these two charges are never the lowest together. In HSE06's charge +6 the group has come apart, as H272 has left it. In HSE06's charge +5 the group has come apart, as H272 has left it. In HSE06's charge +4 the group has come apart, as H272 has left it. In HSE06's charge +6, +5 and +4 the passivated vacancy has moved or spread, by the test that the bare one has. Such a charge's energies and levels include that rearrangement. Bare: In charge +2 the atoms ended in different forms in HSE06 and r²SCAN, so part of their difference is one of structure. With the passivant: In HSE06 these atoms have left their sites in the clean stack, by up to 2.0 Å: in charge +6, +5 and +4, O219; in charge +3 and +2, O225. The energies and levels of such a charge include that rearrangement. With the passivant: In charge +1 the atoms ended in different forms in HSE06 and r²SCAN, so part of their difference is one of structure. With the passivant: In HSE06 the far atoms' potential fits the model of charge +6, +5 and +4 poorly, so its correction is less sure. ", "HSE06": 2.41, "HISS": 2.89, "TASK": 1.08}, {"member": "S", "note": "In HSE06 these two charges are never the lowest together. Bare: In charge +2 the atoms ended in different forms in HSE06 and r²SCAN, so part of their difference is one of structure. With the passivant: In HSE06 these atoms have left their sites in the clean stack, by up to 1.7 Å: in charge +6, O219 and O262. The energies and levels of such a charge include that rearrangement. With the passivant: In charge 0 the atoms ended in different forms in HSE06 and r²SCAN, so part of their difference is one of structure. With the passivant: In HSE06 the far atoms' potential fits the model of charge +6 poorly, so its correction is less sure.", "HSE06": 3.03, "HISS": 3.67, "TASK": 1.77, "r²SCAN": 1.85}], "agreement": {"margin": 0.05, "HISS against HSE06": {"on_each_member's_sign": {"agree": 5, "disagree": 0}, "on_each_pair's_order": {"agree": 10, "disagree": 0}, "mean_difference": 0.51, "mean_absolute_difference_as_percent_of_the_mean_size": 23.2, "mean_absolute_difference_in_changes_between_members_as_percent_of_their_mean_size": 19.1}, "TASK against HSE06": {"on_each_member's_sign": {"agree": 5, "disagree": 0}, "on_each_pair's_order": {"agree": 8, "disagree": 2}, "mean_difference": -1.22, "mean_absolute_difference_as_percent_of_the_mean_size": 55.7, "mean_absolute_difference_in_changes_between_members_as_percent_of_their_mean_size": 50.6}, "r²SCAN against HSE06": {"on_each_member's_sign": {"agree": 4, "disagree": 0}, "on_each_pair's_order": {"agree": 6, "disagree": 0}, "mean_difference": -1.03, "mean_absolute_difference_as_percent_of_the_mean_size": 48.0, "mean_absolute_difference_in_changes_between_members_as_percent_of_their_mean_size": 25.2}}}, {"quantity": "the level +1/0 with the passivant, in eV over the valence edge of amorphous InGaZnO₄", "methods_and_checks": ["Plane-wave PAW DFT, with waves that fade out about a cutoff of 510 eV and end at 561, the one k-point (¼, ¼, ¼) and 0.01 eV of Gaussian smearing. The meta-GGA r²SCAN and the screened hybrid HSE06 each relaxed all the atoms, at a fixed lattice. The learned potential PET-MAD proposed the forms. Each defect is in its lowest held charge, and a group such as OH is whole unless a note says otherwise. A layer's band edges are calculated apart, in the same functional on a k-mesh, and lined up by the potential at its inner atoms. They are the bulk material's, and lack a thin layer's confinement, though a monolayer's are those of the lone sheet. A crystal's have r²SCAN's shift from spin–orbit coupling, which nothing else has, and a glass's lie in the tails of its bands. Against 10 measured activation energies of H₂'s reaction with dangling bonds and of the H's loss, with zero-point terms, HSE06 was 0.35 eV off on average (16% of their size). That missed our marks, but beat predicting no change between like cases. The others' mean misses were: HISS 0.36 eV (17%), r²SCAN 0.39 eV (18%). At the Si and Ge of a channel, its barriers counted from H₂ in the gas were on average 0.33 eV too low (21%), and its energies to free an H atom 0.48 eV too high (18%). Some of the measured barriers count from H₂ dissolved in the oxide, which could move that first error by 0.1 eV (6%) either way. Those are all in Si, SiGe, SiC or SiO₂, and no other material's, passivant's or step's energy was checked. r²SCAN's anharmonic X–H stretches were on average 2.6% from 12 measured ones, some of them on free surfaces. That failed our check, as it did no better between like cases than predicting no change. Against 10 measured levels of dangling bonds at Si and SiC under SiO₂, HSE06 was 0.58 eV off on average (28% of the gap). That failed our check, as it did no better between like cases than predicting no change. On Si its +1/0 levels were on average 0.31 eV too low (28%), and its 0/−1 levels 0.13 eV too high (12%). On SiC those of a C adatom over a second-layer C, which may not be the measured centre, were 2.01 eV too high (62%). Against 46 measured levels of main-group defects in bulk crystals, placed in the middle of such stacks' channels, HSE06 gave a value for 43, and was 0.13 eV off on average (7% of the gap). That missed our marks, but beat predicting no change between like cases. Against 24 measured levels of transition metals placed likewise, HSE06 was 0.18 eV off on average (13% of the gap). That passed our check. Against 9 measured levels in insulators, which are less surely assigned, HSE06 gave a value for 7, and was 0.54 eV off on average (8% of the insulator's calculated gap), mostly too low. That missed our marks, but beat predicting no change between like cases. Against 36 measured valence offsets at insulators, HSE06 was 0.73 eV off on average (36% of their size), mostly too low. That missed our marks, but beat predicting no change between like cases. HSE06's isotropic hyperfine couplings were a median of 22% from 9 measured ones. That missed our marks, but beat predicting no change between like cases. For amorphous Al₂O₃ on amorphous InGaZnO₄, the HSE06 barrier for holes from amorphous InGaZnO₄ into amorphous Al₂O₃, as a mean over its interfaces, is 1.21 eV (127%) under one laboratory's measurement, and has the opposite sign, so which side's band edge is the higher is probably wrong here."], "members": [{"member": "2 N in place of 2 O beside it", "note": "Bare: In charge +2 the atoms ended in different forms in HSE06 and r²SCAN, so part of their difference is one of structure. With the passivant: In HSE06 these atoms have left their sites in the clean stack, by up to 2.0 Å: in charge +4, +3, +2 and +1, N271 and Ga14; in charge 0, Ga14. The energies and levels of such a charge include that rearrangement. ", "HSE06": 3.01, "HISS": 3.73, "TASK": 2.17}, {"member": "N", "note": "In HSE06 these two charges are never the lowest together. In HSE06's charge +5 and +4 the passivated vacancy has moved or spread, by the test that the bare one has. Such a charge's energies and levels include that rearrangement. Bare: In charge +2 the atoms ended in different forms in HSE06 and r²SCAN, so part of their difference is one of structure. With the passivant: In HSE06 these atoms have left their sites in the clean stack, by up to 1.9 Å: in charge +5 and +4, O219; in charge +3 and +1, O225; in charge +2, Al157 and O225; in charge 0 and −1, Al157. The energies and levels of such a charge include that rearrangement. With the passivant: In charge +1 the atoms ended in different forms in HSE06 and r²SCAN, so part of their difference is one of structure. ", "HSE06": 1.87, "HISS": 2.35, "TASK": 0.37, "r²SCAN": 0.69}, {"member": "NH", "note": "In HSE06 these two charges are never the lowest together. In HSE06's charge +6 the group has come apart, as H272 has left it. In HSE06's charge +5 the group has come apart, as H272 has left it. In HSE06's charge +4 the group has come apart, as H272 has left it. In HSE06's charge +6, +5 and +4 the passivated vacancy has moved or spread, by the test that the bare one has. Such a charge's energies and levels include that rearrangement. Bare: In charge +2 the atoms ended in different forms in HSE06 and r²SCAN, so part of their difference is one of structure. With the passivant: In HSE06 these atoms have left their sites in the clean stack, by up to 2.0 Å: in charge +6, +5 and +4, O219; in charge +3 and +2, O225. The energies and levels of such a charge include that rearrangement. With the passivant: In charge +1 the atoms ended in different forms in HSE06 and r²SCAN, so part of their difference is one of structure. With the passivant: In HSE06 the far atoms' potential fits the model of charge +6, +5 and +4 poorly, so its correction is less sure. ", "HSE06": 0.97, "TASK": 0.28, "r²SCAN": 0.27}, {"member": "S", "note": "In HSE06 these two charges are never the lowest together. Bare: In charge +2 the atoms ended in different forms in HSE06 and r²SCAN, so part of their difference is one of structure. With the passivant: In HSE06 these atoms have left their sites in the clean stack, by up to 1.7 Å: in charge +6, O219 and O262. The energies and levels of such a charge include that rearrangement. With the passivant: In charge 0 the atoms ended in different forms in HSE06 and r²SCAN, so part of their difference is one of structure. With the passivant: In HSE06 the far atoms' potential fits the model of charge +6 poorly, so its correction is less sure.", "HSE06": 1.17, "HISS": 1.59, "TASK": 0.44, "r²SCAN": 0.43}]}, {"quantity": "the level +5/+4 with the passivant, in eV over the valence edge of amorphous InGaZnO₄", "methods_and_checks": ["Plane-wave PAW DFT, with waves that fade out about a cutoff of 510 eV and end at 561, the one k-point (¼, ¼, ¼) and 0.01 eV of Gaussian smearing. The meta-GGA r²SCAN and the screened hybrid HSE06 each relaxed all the atoms, at a fixed lattice. The learned potential PET-MAD proposed the forms. Each defect is in its lowest held charge, and a group such as OH is whole unless a note says otherwise. A layer's band edges are calculated apart, in the same functional on a k-mesh, and lined up by the potential at its inner atoms. They are the bulk material's, and lack a thin layer's confinement, though a monolayer's are those of the lone sheet. A crystal's have r²SCAN's shift from spin–orbit coupling, which nothing else has, and a glass's lie in the tails of its bands. Against 10 measured activation energies of H₂'s reaction with dangling bonds and of the H's loss, with zero-point terms, HSE06 was 0.35 eV off on average (16% of their size). That missed our marks, but beat predicting no change between like cases. The others' mean misses were: HISS 0.36 eV (17%), r²SCAN 0.39 eV (18%). At the Si and Ge of a channel, its barriers counted from H₂ in the gas were on average 0.33 eV too low (21%), and its energies to free an H atom 0.48 eV too high (18%). Some of the measured barriers count from H₂ dissolved in the oxide, which could move that first error by 0.1 eV (6%) either way. Those are all in Si, SiGe, SiC or SiO₂, and no other material's, passivant's or step's energy was checked. r²SCAN's anharmonic X–H stretches were on average 2.6% from 12 measured ones, some of them on free surfaces. That failed our check, as it did no better between like cases than predicting no change. Against 10 measured levels of dangling bonds at Si and SiC under SiO₂, HSE06 was 0.58 eV off on average (28% of the gap). That failed our check, as it did no better between like cases than predicting no change. On Si its +1/0 levels were on average 0.31 eV too low (28%), and its 0/−1 levels 0.13 eV too high (12%). On SiC those of a C adatom over a second-layer C, which may not be the measured centre, were 2.01 eV too high (62%). Against 46 measured levels of main-group defects in bulk crystals, placed in the middle of such stacks' channels, HSE06 gave a value for 43, and was 0.13 eV off on average (7% of the gap). That missed our marks, but beat predicting no change between like cases. Against 24 measured levels of transition metals placed likewise, HSE06 was 0.18 eV off on average (13% of the gap). That passed our check. Against 9 measured levels in insulators, which are less surely assigned, HSE06 gave a value for 7, and was 0.54 eV off on average (8% of the insulator's calculated gap), mostly too low. That missed our marks, but beat predicting no change between like cases. Against 36 measured valence offsets at insulators, HSE06 was 0.73 eV off on average (36% of their size), mostly too low. That missed our marks, but beat predicting no change between like cases. HSE06's isotropic hyperfine couplings were a median of 22% from 9 measured ones. That missed our marks, but beat predicting no change between like cases. For amorphous Al₂O₃ on amorphous InGaZnO₄, the HSE06 barrier for holes from amorphous InGaZnO₄ into amorphous Al₂O₃, as a mean over its interfaces, is 1.21 eV (127%) under one laboratory's measurement, and has the opposite sign, so which side's band edge is the higher is probably wrong here."], "members": [{"member": "N", "note": "In HSE06's charge +5 and +4 the passivated vacancy has moved or spread, by the test that the bare one has. Such a charge's energies and levels include that rearrangement. Bare: In charge +2 the atoms ended in different forms in HSE06 and r²SCAN, so part of their difference is one of structure. With the passivant: In HSE06 these atoms have left their sites in the clean stack, by up to 1.9 Å: in charge +5 and +4, O219; in charge +3 and +1, O225; in charge +2, Al157 and O225; in charge 0 and −1, Al157. The energies and levels of such a charge include that rearrangement. With the passivant: In charge +1 the atoms ended in different forms in HSE06 and r²SCAN, so part of their difference is one of structure. "}, {"member": "NH", "note": "In HSE06 these two charges are never the lowest together. In HSE06's charge +6 the group has come apart, as H272 has left it. In HSE06's charge +5 the group has come apart, as H272 has left it. In HSE06's charge +4 the group has come apart, as H272 has left it. In HSE06's charge +6, +5 and +4 the passivated vacancy has moved or spread, by the test that the bare one has. Such a charge's energies and levels include that rearrangement. Bare: In charge +2 the atoms ended in different forms in HSE06 and r²SCAN, so part of their difference is one of structure. With the passivant: In HSE06 these atoms have left their sites in the clean stack, by up to 2.0 Å: in charge +6, +5 and +4, O219; in charge +3 and +2, O225. The energies and levels of such a charge include that rearrangement. With the passivant: In charge +1 the atoms ended in different forms in HSE06 and r²SCAN, so part of their difference is one of structure. With the passivant: In HSE06 the far atoms' potential fits the model of charge +6, +5 and +4 poorly, so its correction is less sure. ", "HSE06": 2.02, "HISS": 2.62, "r²SCAN": 1.06}]}, {"quantity": "the level +2/0 with the passivant, in eV over the valence edge of amorphous InGaZnO₄", "methods_and_checks": ["Plane-wave PAW DFT, with waves that fade out about a cutoff of 510 eV and end at 561, the one k-point (¼, ¼, ¼) and 0.01 eV of Gaussian smearing. The meta-GGA r²SCAN and the screened hybrid HSE06 each relaxed all the atoms, at a fixed lattice. The learned potential PET-MAD proposed the forms. Each defect is in its lowest held charge, and a group such as OH is whole unless a note says otherwise. A layer's band edges are calculated apart, in the same functional on a k-mesh, and lined up by the potential at its inner atoms. They are the bulk material's, and lack a thin layer's confinement, though a monolayer's are those of the lone sheet. A crystal's have r²SCAN's shift from spin–orbit coupling, which nothing else has, and a glass's lie in the tails of its bands. Against 10 measured activation energies of H₂'s reaction with dangling bonds and of the H's loss, with zero-point terms, HSE06 was 0.35 eV off on average (16% of their size). That missed our marks, but beat predicting no change between like cases. The others' mean misses were: HISS 0.36 eV (17%), r²SCAN 0.39 eV (18%). At the Si and Ge of a channel, its barriers counted from H₂ in the gas were on average 0.33 eV too low (21%), and its energies to free an H atom 0.48 eV too high (18%). Some of the measured barriers count from H₂ dissolved in the oxide, which could move that first error by 0.1 eV (6%) either way. Those are all in Si, SiGe, SiC or SiO₂, and no other material's, passivant's or step's energy was checked. r²SCAN's anharmonic X–H stretches were on average 2.6% from 12 measured ones, some of them on free surfaces. That failed our check, as it did no better between like cases than predicting no change. Against 10 measured levels of dangling bonds at Si and SiC under SiO₂, HSE06 was 0.58 eV off on average (28% of the gap). That failed our check, as it did no better between like cases than predicting no change. On Si its +1/0 levels were on average 0.31 eV too low (28%), and its 0/−1 levels 0.13 eV too high (12%). On SiC those of a C adatom over a second-layer C, which may not be the measured centre, were 2.01 eV too high (62%). Against 46 measured levels of main-group defects in bulk crystals, placed in the middle of such stacks' channels, HSE06 gave a value for 43, and was 0.13 eV off on average (7% of the gap). That missed our marks, but beat predicting no change between like cases. Against 24 measured levels of transition metals placed likewise, HSE06 was 0.18 eV off on average (13% of the gap). That passed our check. Against 9 measured levels in insulators, which are less surely assigned, HSE06 gave a value for 7, and was 0.54 eV off on average (8% of the insulator's calculated gap), mostly too low. That missed our marks, but beat predicting no change between like cases. Against 36 measured valence offsets at insulators, HSE06 was 0.73 eV off on average (36% of their size), mostly too low. That missed our marks, but beat predicting no change between like cases. HSE06's isotropic hyperfine couplings were a median of 22% from 9 measured ones. That missed our marks, but beat predicting no change between like cases. For amorphous Al₂O₃ on amorphous InGaZnO₄, the HSE06 barrier for holes from amorphous InGaZnO₄ into amorphous Al₂O₃, as a mean over its interfaces, is 1.21 eV (127%) under one laboratory's measurement, and has the opposite sign, so which side's band edge is the higher is probably wrong here."], "members": [{"member": "NH", "note": "In HSE06's charge +6 the group has come apart, as H272 has left it. In HSE06's charge +5 the group has come apart, as H272 has left it. In HSE06's charge +4 the group has come apart, as H272 has left it. In HSE06's charge +6, +5 and +4 the passivated vacancy has moved or spread, by the test that the bare one has. Such a charge's energies and levels include that rearrangement. Bare: In charge +2 the atoms ended in different forms in HSE06 and r²SCAN, so part of their difference is one of structure. With the passivant: In HSE06 these atoms have left their sites in the clean stack, by up to 2.0 Å: in charge +6, +5 and +4, O219; in charge +3 and +2, O225. The energies and levels of such a charge include that rearrangement. With the passivant: In charge +1 the atoms ended in different forms in HSE06 and r²SCAN, so part of their difference is one of structure. With the passivant: In HSE06 the far atoms' potential fits the model of charge +6, +5 and +4 poorly, so its correction is less sure. ", "HSE06": 1.69, "HISS": 2.19, "TASK": 0.68}, {"member": "S", "note": "Bare: In charge +2 the atoms ended in different forms in HSE06 and r²SCAN, so part of their difference is one of structure. With the passivant: In HSE06 these atoms have left their sites in the clean stack, by up to 1.7 Å: in charge +6, O219 and O262. The energies and levels of such a charge include that rearrangement. With the passivant: In charge 0 the atoms ended in different forms in HSE06 and r²SCAN, so part of their difference is one of structure. With the passivant: In HSE06 the far atoms' potential fits the model of charge +6 poorly, so its correction is less sure.", "HSE06": 2.1, "HISS": 2.63, "TASK": 1.11, "r²SCAN": 1.14}], "agreement": {"margin": 0.05, "HISS against HSE06": {"on_each_member's_sign": {"agree": 2, "disagree": 0}, "on_each_pair's_order": {"agree": 1, "disagree": 0}, "mean_difference": 0.515, "mean_absolute_difference_as_percent_of_the_mean_size": 27.2, "mean_absolute_difference_in_changes_between_members_as_percent_of_their_mean_size": 7.3}, "TASK against HSE06": {"on_each_member's_sign": {"agree": 2, "disagree": 0}, "on_each_pair's_order": {"agree": 1, "disagree": 0}, "mean_difference": -1.0, "mean_absolute_difference_as_percent_of_the_mean_size": 52.8, "mean_absolute_difference_in_changes_between_members_as_percent_of_their_mean_size": 4.9}}}]}